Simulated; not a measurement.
{"title": "Cl* + H* → HCl(g), at two neighbouring top atoms (Ge–Cl and Ge–H) on otherwise H-covered Ge(111)", "sort": "recombinative desorption", "process": "epitaxy on Ge from the vapour, or its doping, pretreatment or contamination", "equation": "Cl* + H* → HCl(g)", "surface": "H-covered Ge(111): unreconstructed. Each dangling bond bears H, except at the reacting site. The site is two neighbouring top atoms (Ge and Ge), of which the first bears Cl and the second H. In the equation, * marks a group on the surface.", "series": [{"series": "recombinative desorption, as the crystal changes (reaction: Cl* + H* → HCl(g); face: (111); cover of the other sites: H; site: two neighbouring top atoms)", "what_changes": "the crystal", "here": "Ge, at two neighbouring top atoms (Ge–Cl and Ge–H)"}, {"series": "recombinative desorption, as the face changes (reaction: Cl* + H* → HCl(g); crystal: Ge; cover of the other sites: H)", "what_changes": "the face", "here": "(111), at two neighbouring top atoms (Ge–Cl and Ge–H)"}, {"series": "recombinative desorption, as the reaction changes (crystal: Ge; face: (111); cover of the other sites: H; site: two neighbouring top atoms)", "what_changes": "the reaction", "here": "Cl* + H* → HCl(g), at two neighbouring top atoms (Ge–Cl and Ge–H)"}, {"series": "recombinative desorption, as the site's atoms change (reaction: Cl* + H* → HCl(g); crystal: Ge; face: (111); cover of the other sites: H; site: two neighbouring top atoms)", "what_changes": "the site's atoms", "here": "at two neighbouring top atoms (Ge–Cl and Ge–H)"}], "method": {"slab": "The slab has 8 atomic layers, and was built at the bulk's r²SCAN+rVV10 lattice constants. Its lowest two layers are held, as is the underside's ending of H. The top's reconstruction and cover were chosen, and weren't tested against others. For this record DFT relaxed all but the 27 held atoms of the slab's 90 (Ge₇₂H₁₇Cl), in a periodic cell of 12.00 by 12.00 Å at 120° (1.25 nm²) that is 27.5 Å high.", "dft": "Plane-wave PAW DFT in our DFT code, with a cutoff of 510 eV (around which the plane waves fade out), a 2×2 mesh of k-points shifted from Γ by 0.5 and 0.5 of a step, Gaussian smearing of 0.02 eV and a dipole correction. Each gas is one molecule in a box, at the same cutoff. Structures were converged on r²SCAN+rVV10's own forces, to 0.03 eV/Å unless a doubt says otherwise, by our optimiser, in which a learned potential only chooses the next point. Each energy is then a single point with a search for lower electronic states, magnetic ones included. The values in HSE06-D3(BJ), rev-vdW-DF2 and RPBE are such single points on r²SCAN+rVV10's structures, and not those methods' own minima or saddles. RPBE has no dispersion term, so can put a state that dispersion binds, as it does a large adsorbed molecule, far too high.", "search": "Paths were searched with the potential PET-MAD (PET-MAD-S 1.6, learned from r²SCAN without spin), with D3(BJ) added. From 1 choice of reacting atoms it relaxed 95 poses with the bonds half made, tried to climb from 1 of them to saddles, and drove the bonds from 10 other starts, and found 11 paths, repeats included. One of the lowest paths was then tried in DFT. A lower path, or another reaction altogether, may exist.", "zero_point_terms": "They are harmonic, from the vibrations of 9 atoms at and around the reacting bonds, with all the others held. Each is for r²SCAN+rVV10's own states, and needn't suit a method whose value is between others."}, "known_errors": ["This sort of step missed our check against measurements. Against 6 measured barriers to the desorption of H₂ from Si, Ge and diamond, and of HCl and HBr from Ge, with zero-point terms added and the lowest of our mechanisms for each, r²SCAN+rVV10 was off by 0.33 eV on average (15% of their mean size), and too high in 4. On the same structures the error was 0.34 eV (15%) in HSE06-D3(BJ), 0.43 eV (19%) in rev-vdW-DF2, 0.49 eV (21%) in RPBE. Of 8 differences over 0.3 eV between those cases, r²SCAN+rVV10 had the right sign in 8, and was off by 0.63 eV (39%) on average. Most of the references rest on desorption peaks with an assumed prefactor, and are uncertain by about 15%. The largest misses, on diamond, are each for one mechanism. ", "In 94 random steps of this kind, a second search with two to four times the tries found a path more than 0.1 eV lower, or one with no barrier, in 6, where barriers averaged 1.0 eV. Six slower ones hadn't ended, and neither search can find a mechanism that wasn't among its routes.", "On our structures, mostly of non-metals, VASP's single points repeated 133 of r²SCAN+rVV10's barriers to 0.008 eV on average (1% of their mean size), and 159 reaction energies to 0.012 eV (1%). A finer k-mesh moved such values by under 0.01 eV on average (under 1%), and by 0.17 eV at most.", "Energies are electronic ones, extrapolated to no smearing, with no zero-point, thermal or entropy terms and no spin–orbit coupling. They hold for this slab and coverage, and the slab's size wasn't varied for this case."], "reacting_bonds": {"site_and_mechanism": "the two groups join and leave", "bonds_to_form": ["Cl90–H89"], "bonds_to_break": ["Ge1–H89"], "bonds_free_to_break_or_stay": ["Ge5–Cl90"]}, "outcome": "No saddle was found. The atoms were dragged into the product's bonding, and fell out of it when they were let go. So as far as it was followed, the step needs only the rise to the products apart. The rest of the way to the gas wasn't calculated.", "values": [{"quantity": "rise with no saddle", "definition": "The energy of the products apart less that of the surface before the step. r²SCAN+rVV10 found no saddle on the way. The other methods didn't test for one.", "eV": {"r²SCAN+rVV10": 2.4, "HSE06-D3(BJ)": 2.42, "rev-vdW-DF2": 1.95, "RPBE": 1.65}, "agreement": "The slab's 3 methods with dispersion span 0.47 eV, or 20% of r²SCAN+rVV10's value.", "zero_point_term_to_add_eV": {"r²SCAN+rVV10": -0.06}}, {"quantity": "reaction energy", "definition": "The energy of the products apart less that of the surface before the step. It's negative where the step releases energy. The surface after is the lowest of 3 relaxed forms.", "eV": {"r²SCAN+rVV10": 2.4, "HSE06-D3(BJ)": 2.42, "rev-vdW-DF2": 1.95, "RPBE": 1.65}, "agreement": "The slab's 3 methods with dispersion agree on the sign, and span 0.47 eV, or 20% of r²SCAN+rVV10's value. RPBE, without dispersion, has the same sign as r²SCAN+rVV10.", "zero_point_term_to_add_eV": {"r²SCAN+rVV10": -0.06}}], "states": {"about": "All of these are r²SCAN+rVV10's, unless a key names another method. An atom's number is its place in the cell, and a bonded neighbour is any atom within about 1.3 times the sum of the covalent radii, which at a saddle can be a mere contact. Energies count from the surface before the step, with any arriving gas far away. Stiff vibrations are the harmonic ones above 1300 cm⁻¹, of the atoms around the reacting bonds alone. Bader's charges are left out where their basins were doubtful, and on a slab with covalent bonds between like atoms, where their signs can mislead. Löwdin's are on another scale, and are too positive by the electrons that their orbitals miss, as their mean shows. A slab's gap and edges are those of the whole thin slab at its k-points, surface states and underside included, so they aren't the material's own. Those points omit Γ, so they can overstate even the slab's gap, and serve only to compare states. Where a molecule has no bound empty level, its LUMO is a state of its box. The dipole is the whole cell's, and is positive where its positive end is on top.", "in_order": [{"state": "the surface before the step", "is": "a minimum", "energy_eV": 0.0, "lengths_Å": {"Cl90–H89": 4.04, "Ge1–H89": 1.54, "Ge5–Cl90": 2.2}, "stiff_vibrations_per_cm": [2050], "bonded_neighbours_Å": {"Ge1": "H89 1.54, Ge14 2.44, Ge10 2.44, Ge13 2.44", "Ge5": "Cl90 2.20, Ge18 2.44, Ge14 2.44, Ge17 2.44", "H89": "Ge1 1.54", "Cl90": "Ge5 2.20"}, "loewdin_charges_e": {"Ge1": 0.1, "Ge5": 0.32, "H89": -0.01, "Cl90": -0.28, "mean of all atoms": 0.03}, "gap_eV": {"r²SCAN+rVV10": 1.31, "HSE06-D3(BJ)": 1.65}, "band_edges_from_the_vacuum_eV": {"r²SCAN+rVV10": {"highest_filled": -4.93, "lowest_empty": -3.62}, "HSE06-D3(BJ)": {"highest_filled": -5.1, "lowest_empty": -3.45}}, "dipole_e_Å": -0.21}, {"state": "the path's start", "is": "a minimum", "energy_eV": 0.0, "lengths_Å": {"Cl90–H89": 4.04, "Ge1–H89": 1.54, "Ge5–Cl90": 2.2}}, {"state": "the path's end", "is": "no minimum, but the point to which the atoms were dragged", "energy_eV": 2.18, "lengths_Å": {"Cl90–H89": 1.29, "Ge1–H89": 3.27, "Ge5–Cl90": 4.1}}, {"state": "the surface after the step", "is": "a minimum", "bonded_neighbours_Å": {"Ge1": "Ge13 2.49, Ge14 2.50, Ge10 2.50", "Ge5": "Ge14 2.41, Ge18 2.42, Ge17 2.42"}, "loewdin_charges_e": {"Ge1": -0.11, "Ge5": 0.2, "mean of all atoms": 0.03}, "gap_eV": {"r²SCAN+rVV10": 0.34, "HSE06-D3(BJ)": 0.66}, "band_edges_from_the_vacuum_eV": {"r²SCAN+rVV10": {"highest_filled": -4.75, "lowest_empty": -4.41}, "HSE06-D3(BJ)": {"highest_filled": -4.89, "lowest_empty": -4.23}}, "dipole_e_Å": -0.11}, {"state": "the leaving gas", "is": "a molecule of HCl", "lengths_Å": {"Cl90–H89": 1.28}, "stiff_vibrations_per_cm": [2971], "bonded_neighbours_Å": {"H89": "Cl90 1.28", "Cl90": "H89 1.28"}, "loewdin_charges_e": {"H89": 0.28, "Cl90": -0.19, "mean of all atoms": 0.05}, "homo_lumo_gap_eV": {"r²SCAN+rVV10": 7.77, "HSE06-D3(BJ)": 8.29}}]}, "structures": {"about": "Positions in Å of the reacting groups and the atoms that hold them, with the vacuum along +z. The slab is periodic in its plane, so two bonded atoms may be printed a cell apart. The minima and saddles are r²SCAN+rVV10's.", "the path's start": "Ge1 0.01 2.30 18.10; Ge5 2.02 5.77 18.01; Ge10 0.01 -0.01 17.32; Ge13 -1.99 3.46 17.31; Ge14 2.01 3.43 17.30; Ge17 -0.01 6.94 17.31; Ge18 4.04 6.94 17.30; H89 0.02 2.30 19.64; Cl90 2.02 5.76 20.21", "the surface after the step": "Ge1 -0.02 2.27 18.63; Ge5 2.02 5.70 17.68; Ge10 0.01 0.11 17.37; Ge13 -1.87 3.37 17.37; Ge14 1.88 3.31 17.39; Ge17 -0.03 6.93 17.31; Ge18 4.06 6.94 17.30"}, "run_times": ["relaxations with the learned potential PET-MAD and D3(BJ) (90 atoms): 31 s on 8 vCPUs (Intel Xeon).", "search for the step's paths with the learned potential PET-MAD and D3(BJ) (90 atoms): 480 s on 16 vCPUs (AMD EPYC).", "r²SCAN+rVV10 relaxation in our DFT code, with the learned potential PET-MAD choosing the steps, 6 runs (88 to 90 atoms): 63 to 1,013 s each on 16 vCPUs (AMD EPYC, Intel Xeon).", "r²SCAN+rVV10 single point in our DFT code, with a search for lower electronic states, 8 runs (88 to 90 atoms): 184 to 706 s each on 16 vCPUs (AMD EPYC, Intel Xeon).", "r²SCAN+rVV10 search for saddles and their ends in our DFT code, with the learned potential PET-MAD choosing the steps (90 atoms): 6,468 s on 16 vCPUs (Intel Xeon).", "r²SCAN+rVV10 relaxation of a molecule in our DFT code, with the learned potential PET-MAD choosing the steps (2 atoms): 21 s on 8 vCPUs (Intel Xeon).", "r²SCAN+rVV10 single point of a molecule in our DFT code, with a search for lower electronic states (2 atoms): 20 s on 8 vCPUs (Intel Xeon).", "rev-vdW-DF2 single point of a molecule in our DFT code, with a search for lower electronic states (2 atoms): 28 s on 8 vCPUs (Intel Xeon).", "RPBE single point of a molecule in our DFT code, with a search for lower electronic states (2 atoms): 24 s on 8 vCPUs (Intel Xeon).", "HSE06-D3(BJ) single point of a molecule in our DFT code, with a search for lower electronic states (2 atoms): 24 s on 8 vCPUs (Intel Xeon).", "rev-vdW-DF2 single point in our DFT code, with a search for lower electronic states, 2 runs (88 to 90 atoms): 98 to 125 s each on 16 vCPUs (AMD EPYC).", "RPBE single point in our DFT code, with a search for lower electronic states, 2 runs (88 to 90 atoms): 138 to 159 s each on 16 vCPUs (AMD EPYC, Intel Xeon).", "HSE06-D3(BJ) single point in our DFT code, with a search for lower electronic states, 2 runs (88 to 90 atoms): 855 to 897 s each on 16 vCPUs (AMD EPYC).", "r²SCAN+rVV10 force constants by finite differences in our DFT code, 2 runs (88 to 90 atoms): 841 to 2,311 s each on 16 vCPUs (AMD EPYC, Intel Xeon).", "r²SCAN+rVV10 force constants by finite differences in our DFT code (2 atoms): 48 s on 8 vCPUs (Intel Xeon)."]}